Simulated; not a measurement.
{"formula": "ZnIn2Se4", "space_group": "I-42m", "property": "refractive index and optical absorption", "method": {"name": "r²SCAN+rVV10 by independent particles, moved to HSE06's gap, without excitons, local fields, phonons or spin–orbit coupling", "program": "dft", "known_error": "In our tests on 54 crystals with direct gaps over 1.2 eV, it missed the refractive index measured below the gap by 3% on average, while Abbe numbers were about a quarter too high, and absorption near the edge was often only half the measured."}, "notes": ["The onsets share the error of HSE06's gap. In our tests on 150 semiconductors to which it gave 1 to 4 eV, HSE06 missed the measured gap by 0.3 eV on average, and was up to about 1 eV too narrow in ionic ones.", "The remaining notes are on the crystal's structure and ground state.", "The gap in r²SCAN+rVV10 is typically 20 to 30% too narrow, by our tests."], "caution": "Some of these results are doubtful; see the notes after them.", "values": {"refractive_index_at_long_wavelengths": 2.6, "electronic_permittivity": 6.75, "refractive_index_at_589_nm": 2.91, "refractive_index_at_589_nm_by_polarisation": {"across c": 2.86, "along c": 3.0}, "birefringence_at_long_wavelengths": 0.045, "birefringence_at_589_nm": 0.142, "abbe_number": null, "onset_of_direct_absorption_at_1_per_μm_eV": 1.85, "onset_above_band_gap_eV": 0.05, "onset_of_direct_absorption_at_10_per_μm_eV": 3.02, "direct_absorption_at_589_nm_per_μm": 2.8, "efficiency_of_an_ideal_solar_cell_0.5_μm_thick_by_direct_absorption_percent": 24.5}, "measured": ["Measured on ZnIn2Se4 (I-4): electronic permittivity 6.84 (film, nanostructure, transmittance and reflectance)."], "structure": {"cell": {"a": 5.763, "c": 11.343}, "sites": [["Zn", "2a", 0, 0, 0], ["In", "4d", 0, 0.5, 0.25], ["Se", "8i", 0.238, 0.238, 0.3918]], "relaxed_in": "r²SCAN+rVV10", "starting_structure": "a calculated one from the Alexandria database"}, "ground_state": {"method": "r²SCAN+rVV10", "program": "dft", "energy_above_hull_meV_per_atom": 0, "magnetic_order": "none"}, "notes_on_the_results": {"notes": ["Every transition is moved up by 0.47 eV, which makes the least direct gap 1.81 eV, as in HSE06. That is also its band gap.", "The transition across r²SCAN+rVV10's least direct gap, at Γ, is allowed: its Kane energy 2|p|²/m is 5.67 eV, as a mean over polarisations (8.5 across c and 0.00 along c). That is summed over the 2 transitions within about 0.03 eV of the lowest.", "Some polarisation reaches 1 per μm at 1.83 eV, and at 2.11 eV all of them do, a spread of 0.28 eV. By axis, it is first reached at 1.83 eV across c and 2.11 eV along c.", "Up to 9 eV, the mean ε₂, smoothed by 0.1 eV, has peaks of 10 at 6.0 eV and 8.8 at 7.3 eV.", "Light of 589 nm lies above the direct gap, so the index there is the real part of a complex one, which we haven't tested and which can change fast with the wavelength. The mean index rises by 0.0647 from 656 to 486 nm, for an Abbe number of 29.5, which doesn't count, since the crystal absorbs at or near those wavelengths.", "Sunlight (AM1.5G) offers 19.4 mA/cm² above the band gap of 1.81 eV, of which a film 500 nm thick on a mirror, with no reflection at its front, absorbs 17.6. With only the radiative loss of a perfect absorber with that gap, a film's efficiency would be 24.5%.", "Spin–orbit coupling, which is left out, narrows the least direct gap by 0.15 eV, and may move the onsets by as much. The absorption at 589 nm could then be much stronger."]}, "run_times": {"this_property": ["HSE06 single point with band energies (7 atoms, 75 k-points, bands at 3 k-points): 21 s on 16 vCPUs (AMD EPYC).", "r²SCAN+rVV10 single point with independent-particle optics (7 atoms, 5×5×5 k-mesh, 86 bands, k·p interpolation between the k-points): 35 s on 4 vCPUs (AMD EPYC).", "r²SCAN+rVV10 single point with independent-particle optics (7 atoms, 5×5×5 k-mesh, 1 k-point for the optics, 12 empty bands): 22 s on 4 vCPUs (AMD EPYC).", "Together these used 9.4 vCPU-minutes."]}}